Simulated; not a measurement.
{"formula": "Ti3VGa2N2", "space_group": "P3m1", "property": "magnetic ground state among collinear orders", "method": {"name": "r²SCAN", "program": "dft", "known_error": "On metals of V to Ni other than oxides and halides in our tests, it told rightly whether a magnet has a net moment or is an antiferromagnet in 82 of 96, made strong magnets' net moments 14% too large on average, and gave moments to 13 of 22 that have no magnetic order. Its competing phases and elements may have used one too. Put on one zero, their energies agreed within 0.13 meV per atom in nine of ten, but about one magnetic run in fifty ended in another state."}, "notes": ["The moments are spins alone, and a site's is that within a sphere whose radius is about 0.4 of its atom's shortest bond.", "A label such as Ti1 counts that element's sites, in the structure's order.", "Plain r²SCAN's moments in the antiferromagnetic metals that we tested were about right where the measured ones are large, but 1 to 2 μB too high where those are about 2 μB or less. Plain r²SCAN also gives moments, small or large, to many metals that have no magnetic order."], "caution": "Some of these results are doubtful; see the notes after them.", "structure": {"cell": {"a": 2.975, "c": 13.148}, "sites": [["Ti", "1a", 0, 0, 0], ["Ti", "1a", 0, 0, 0.3298], ["Ti", "1b", "1/3", "2/3", 0.5069], ["V", "1b", "1/3", "2/3", 0.8305], ["Ga", "1a", 0, 0, 0.6719], ["Ga", "1b", "1/3", "2/3", 0.165], ["N", "1c", "2/3", "1/3", 0.4181], ["N", "1c", "2/3", "1/3", 0.9136]], "relaxed_in": "r²SCAN", "starting_structure": "a calculated one, made by putting other elements into a structure from the Materials Project or the Crystallography Open Database and relaxing it with the learned potential PET-OMat"}, "values": {"magnetic_order": "antiferromagnetic", "kind_of_order_is_decided_in_this_method": true, "net_moment_μB_per_formula_unit": 0.0, "site_moments_μB": {"Ti1": [0.09, -0.09], "Ti2": [0.04, -0.04], "Ti3": [0.03, -0.03], "V": [0.85, -0.85]}, "list_of_orders": [{"order": "the ground state's order (spins opposed in 2/3 of the V–V pairs at 2.97 Å, 2/3 at 5.14 Å and none at 13.14 Å)", "energy_meV_per_magnetic_atom": -40}, {"order": "spins opposed in 2/3 of the V–V pairs at 2.97 Å, 2/3 at 5.14 Å and half at 13.14 Å", "energy_meV_per_magnetic_atom": -38}, {"order": "spins opposed in 2/3 of the V–V pairs at 2.97 Å, 2/3 at 5.14 Å and all at 13.14 Å", "energy_meV_per_magnetic_atom": -37}, {"order": "spins opposed in 2/3 of the V–V pairs at 2.97 Å, 1/3 at 5.14 Å and none at 13.14 Å", "energy_meV_per_magnetic_atom": -6.8}, {"order": "parallel spins (0.5 μB on V)", "energy_meV_per_magnetic_atom": 0}]}, "ground_state": {"method": "r²SCAN", "program": "dft", "energy_above_hull_meV_per_atom": 24}, "notes_on_the_results": {"notes": ["By their coarse meshes of k-points, the list's energies can be several meV off.", "Spins are opposed in 2/3 of the V–V pairs at 2.97 Å. The spins form alternating (100) layers, 2.6 Å apart.", "This is the lowest state found from eight collinear starts. The list's distances and energies, per V, are from rougher runs with fewer k-points, on the structure relaxed from parallel spins. With the two compared states relaxed and with the full k-points, this state lies 44 meV per V below parallel spins. The list leaves out further states, from +1.7 up."]}}